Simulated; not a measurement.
{"formula": "HfIr", "space_group": "Cmcm", "property": "relaxed structure and formation energy", "method": {"name": "r²SCAN", "program": "dft", "known_error": "On alloys and other crystals with few anions or none in our tests, it missed measured formation enthalpies by 0.05 eV per atom and volumes by 1.5% on average. Its competing phases and elements may have used any of our builds. Put on one zero, their energies agreed within 0.13 meV per atom in nine of ten, but about one magnetic run in fifty ended in another state."}, "notes": ["A learned potential took the relaxation's first steps, and DFT finished it. No distortion of lower symmetry was looked for, except any that an order of spins or orbitals brings, so the crystal may be unstable against one.", "The values with spin–orbit coupling rest on a further run, with no atom moved. All the others leave it out.", "The hull is built from a list of measured and predicted phases of these elements, in the same method. Most of those were relaxed by a learned potential and then loosely by DFT, which in a few left the potential's cell as it was.", "In our tests the cohesive energies of 22 transition metals missed by 0.4 eV per atom on average, and a compound carries its elements' errors in proportion.", "The states at the Fermi level are averaged over about 0.1 eV.", "A label such as Hf1 counts that element's sites, in the structure's order.", "The formation energy is relative to hcp Hf and fcc Ir."], "structure": {"cell": {"a": 3.333, "b": 19.634, "c": 4.361}, "sites": [["Hf", "4c", 0, 0.0606, 0.25], ["Hf", "4c", 0, 0.8052, 0.25], ["Ir", "4c", 0, 0.4434, 0.25], ["Ir", "4c", 0, 0.6679, 0.25]], "relaxed_in": "r²SCAN", "before_relaxation": {"source": "a calculated one from the Alexandria database", "space_group": "Cmcm", "cell": {"a": 3.369, "b": 19.679, "c": 4.357}, "sites": [["Hf", "4c", 0, 0.0607, 0.25], ["Hf", "4c", 0, 0.8052, 0.25], ["Ir", "4c", 0, 0.4435, 0.25], ["Ir", "4c", 0, 0.6681, 0.25]]}}, "values": {"formation_energy_eV_per_atom": -1.053, "energy_above_hull_meV_per_atom": 0, "cohesive_energy_eV_per_atom": 7.8, "band_gap_eV": 0.0, "states_at_fermi_level_per_eV_per_atom": 0.31, "unenhanced_sommerfeld_coefficient_mJ_per_K2_per_mol_of_atoms": 0.73, "density_g_per_cm3": 17.26, "volume_Å3_per_atom": 17.84, "magnetic_order": "none", "formation_energy_with_spin_orbit_eV_per_atom": -1.051, "band_gap_with_spin_orbit_eV": 0.0, "states_at_fermi_level_with_spin_orbit_per_eV_per_atom": 0.32, "dimensions_of_bonding": 3, "is_polar": false, "nearest_neighbours_Å": {"Hf–Ir": 2.69}, "neighbours": {"Hf1": "8 Ir (2 at 2.69, 4 at 2.75 and 2 at 2.84 Å) and 6 Hf (2 at 3.23, 2 at 3.33 and 2 at 3.42 Å)", "Hf2": "7 Ir (1 at 2.69, 4 at 2.79 and 2 at 3.19 Å) and 8 Hf (2 at 3.33, 2 at 3.42 and 4 at 3.50 Å)", "Ir1": "8 Hf (4 at 2.75, 2 at 2.84 and 2 at 3.19 Å) and 4 Ir (2 at 3.09 and 2 at 3.11 Å)", "Ir2": "7 Hf (3 at 2.69 and 4 at 2.79 Å) and 2 Ir at 3.09 Å"}, "lowest_mixture_of_other_formulas": [{"formula": "Hf3Ir5", "space_group": "Cmmm", "share_of_atoms": 0.5, "formation_energy_eV_per_atom": -0.94, "structure_is_from": "Alexandria"}, {"formula": "Hf5Ir3", "space_group": "P6_122", "share_of_atoms": 0.5, "formation_energy_eV_per_atom": -0.868, "structure_is_from": "the Materials Project"}], "energy_above_that_mixture_meV_per_atom": -149}, "measured": ["Measured on HfIr (phase not stated): formation enthalpy -196.1 kJ/mol, or -1.016 eV/atom (crystal structure not reported).", "Measured on HfIr (phase not stated): formation enthalpy -196.1 kJ/mol (crystal structure not reported)."], "notes_on_the_results": {"notes": ["Learned potentials relaxed some other structures of this formula and put them higher, and DFT didn't calculate them, so one may still be lower. The nearest are in space groups P2_1/m and Pmma, and are estimated to lie about 35 and 55 meV per atom higher.", "The relaxed crystal is itself among the listed phases, one built by analogy with a form of ZrIr.", "No lower state came from starting with parallel spins."]}, "run_times": {"relaxation_and_ground_state": ["The learned potential PET-MAD, first guess at the structure, which DFT may not use (8 atoms): 13 s on 4 vCPUs (AMD EPYC).", "r²SCAN single point, 5 runs (8 atoms): from 10 s (336 k-points, light settings) to 30 s (640 k-points) on 4 vCPUs (AMD EPYC), summing to 98 s.", "r²SCAN relaxation, 2 runs (8 atoms): 15 s (336 k-points, 7 steps) and 19 s (640 k-points, 5 steps) on 16 vCPUs (AMD EPYC).", "r²SCAN single point with band energies (8 atoms, 384 k-points, bands at 283 k-points): 13 s on 16 vCPUs (AMD EPYC).", "r²SCAN single point with density of states (8 atoms, 189 k-points, 1,512-point k-mesh for the density of states): 9 s on 16 vCPUs (AMD EPYC).", "r²SCAN+SOC single point with density of states (8 atoms, 189 k-points, 1,512-point k-mesh for the density of states): 39 s on 16 vCPUs (AMD EPYC).", "Together these used 33 vCPU-minutes."]}}